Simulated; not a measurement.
{"material": "Hf0.5Zr0.5O2 with La on 6.25% of the cation sites and Ta on 6.25% of the cation sites, as a (001) film at -2% biaxial strain", "series": ["Hf0.5Zr0.5O2 with 2 X on cation sites and 2 Ta on cation sites, in a cell of 32 formula units, as a (001) film at -2% strain: the element X changes", "Hf0.5Zr0.5O2 with 2 La on cation sites and 2 Ta on cation sites, in a cell of 32 formula units, as a (001) film: the strain changes", "Fluorite oxides with 2 La on cation sites and 2 Ta on cation sites, in a cell of 32 formula units, as a (001) film at -2% strain: the host changes"], "method": "Plane-wave PAW DFT in our DFT code, with static nuclei, in a neutral periodic cell of 32 formula units, Hf14Zr14La2Ta2O64. Structures were searched with the learned potential PET-MAD, which also proposed the steps, and relaxed on r²SCAN+rVV10's forces at the k-point (¼, ¼, ¼). Values in r²SCAN, PBEsol and LDA are each relaxed again in that functional, on its own lattice, and HSE06's are single points on the r²SCAN+rVV10 structures. Energies, gaps and charges are taken on four k-points that include Γ, after a search for lower electronic states, which also tries spin in the main method, and in the others if the gap is narrow. A gap is between the last filled and the first empty level there, a defect's included. The smooth cutoff is centred at 570 eV, or 510 eV in HSE06. The film is a bulk cell with no surfaces, whose plane is held at this strain from the same composition's stress-free polar phase (positive is tensile). It can stretch and shear out of that plane. The polar phase's long axis is a, its polar and spacer layers alternate along b, and its polar axis is c. Space groups are those of the pure oxides. The starting state was tested for a plateau by relaxing its atoms further, towards 0.001 eV/Å, and then its cell if they moved, and any fall of over 0.5 meV per formula unit was kept. The reversed states and any minimum on a route weren't tested so. The cations are in one fixed quasi-random arrangement. Coordinations are Hoppe's effective ones, with their weighted bond lengths. The dopants' and vacancies' sites aren't searched again in the reversed state, so it can differ in energy. Uniform reversal is a climbing elastic band on which the rows of anions along c are held in step, as is the ions' net shift along a and b. The atoms are otherwise free. A barrier is its top over the starting state. That top wasn't tested for a second unstable direction, so a lower way may lie beside it. The polarisation is half the charge that a reversal moves along c, by Berry phases. Those phases, and the images' and the reversed state's energies, are at (¼, ¼, ¼). The steepest slope is the field along c at which the band's own path would run downhill throughout. Nothing is relaxed in a field, so it only estimates the intrinsic coercive field. Real films switch by nuclei and moving walls, at lower fields. The free path holds no atoms, and its barrier depends on the cell's size. It was searched with PET-MAD, on which its way between the saddles rests. The other methods have only the saddle that is highest in the main one.", "known_errors": ["The checks against measurements give mean differences, for r²SCAN+rVV10 unless another method is named. Our marks were set beforehand. A value's is in brackets, and changes between compositions or stresses have to be within 50% of their size, with 80% going the right way.", "The polarisation by the tetragonal route, against spontaneous ones inferred from Y-doped HfO2 films: 12% off on 3 values (mark 20%). This met our marks.", "That polarisation, against √3 times the remanent one of (111) HfO2 films with Ce, Y or Zr: 2.1 times as large on 5 values (mark 20%); the changes are 46% off; 2 of 2 go the right way. This missed our marks. A remanent value counts only the part of a film that is polar and switches.", "The steepest slope of a uniform reversal's energy against its polarisation, on the route where it's least, against the coercive fields along c of (111) HfO2 films with Ce, Y or Zr: 7.7 times as large on 5 values (mark 50%). This missed our marks. Films switch by nuclei and moving walls.", "Barriers have no measured values. Other dopants weren't checked, nor the effects of vacancies or strain.", "VASP's r²SCAN+rVV10 differs by 4% on 22 barriers (of 74 meV per formula unit on average).", "In undoped crystals, on 24 barriers (of 106 meV per formula unit on average), the differences from the RPA are 5% for r²SCAN+rVV10, 7% for r²SCAN, 5% for PBEsol, 9% for LDA and 12% for HSE06.", "The free path is searched twice, the second time harder, and the lower sound one is kept. ", "Our DFT code warns that the Berry phases' mesh is coarse, but 2×2×4 k-points changed 15 polarisations by 0.3% at most.", "Another quasi-random arrangement of the dopants changed 48 uniform barriers by 11% on average, and 37 meV per formula unit at most."], "starting_state": {"r²SCAN+rVV10": {"a_b_c_A": [5.167, 4.977, 5.171], "angles_deg": [89.3, 89.7, 90.0], "volume_per_cation_site_A3": 33.24, "by_element": {"La": {"coordination": 6.8, "bond_A": 2.351, "bader_charge_e": 2.14}, "Hf": {"coordination": 6.7, "bond_A": 2.12, "bader_charge_e": 2.72}, "Zr": {"coordination": 6.7, "bond_A": 2.132, "bader_charge_e": 2.68}, "Ta": {"coordination": 6.6, "bond_A": 2.036, "bader_charge_e": 3.03}, "O": {"coordination": 3.3, "bond_A": 2.122, "bader_charge_e": -1.34}}, "mean_anion_shifts_from_fluorite_A": {"tetragonal_along_a": 0.336, "polar_along_c": 0.292, "antipolar_along_c": 0.287}, "mean_stress_in_the_plane_GPa": -9.4}, "gap_eV": {"r²SCAN+rVV10": 4.12, "HSE06": 5.25}}, "uniform_reversal": {"by the tetragonal structure": {"motion": "The threefold oxygens go back through their fluorite sites, and the same layers end polar.", "barrier_meV_per_formula_unit": {"r²SCAN+rVV10": 41.6, "r²SCAN": 41.5, "PBEsol": 37.3, "LDA": 32.2, "HSE06": 38.9}, "polarisation_uC_per_cm2": {"r²SCAN+rVV10": 56.9, "r²SCAN": 55.3, "PBEsol": 56.8, "LDA": 57.6}, "steepest_slope_as_a_field_there_and_back_MV_per_cm": {"r²SCAN+rVV10": [10.3, 11.6], "r²SCAN": [10.1, 11.4], "PBEsol": [9.9, 10.6], "LDA": [9.0, 10.0]}, "reversed_state's_energy_meV_per_formula_unit": {"r²SCAN+rVV10": -8.4, "r²SCAN": -8.3, "PBEsol": -7.7, "LDA": -8.5}, "r²SCAN+rVV10": {"tetragonal_minimum": "yes", "anions'_mean_travel_against_the_cations_A": 0.579, "effective_charge_of_an_anion_over_that_travel_e": -2.04, "images": {"charge_switched_uC_per_cm2": [0.0, 7.4, 15.2, 23.1, 30.5, 46.1, 60.7, 72.2, 83.4, 91.6, 99.6, 107.0, 113.8], "energy_meV_per_formula_unit": [0.0, 7.4, 23.6, 37.2, 41.5, 31.1, 23.2, 30.3, 37.9, 32.2, 16.4, -0.8, -8.4], "largest_force_left_eV_per_A": 0.03}}, "top": {"r²SCAN+rVV10": {"a_b_c_A": [5.167, 4.977, 5.174], "angles_deg": [88.9, 89.4, 90.0], "volume_per_cation_site_A3": 33.25, "by_element": {"La": {"coordination": 7.6, "bond_A": 2.383, "bader_charge_e": 2.14}, "Hf": {"coordination": 6.4, "bond_A": 2.111, "bader_charge_e": 2.73}, "Zr": {"coordination": 6.7, "bond_A": 2.138, "bader_charge_e": 2.69}, "Ta": {"coordination": 5.6, "bond_A": 1.996, "bader_charge_e": 3.02}, "O": {"coordination": 3.2, "bond_A": 2.123, "bader_charge_e": -1.35}}, "mean_anion_shifts_from_fluorite_A": {"tetragonal_along_a": 0.274, "polar_along_c": 0.127, "antipolar_along_c": 0.097}, "mean_stress_in_the_plane_GPa": -9.6}, "gap_eV": {"r²SCAN+rVV10": 4.25, "HSE06": 5.39}}}, "with the layers changing roles": {"motion": "The spacer layers turn polar as the polar ones turn into spacers. Halfway is the Pbcn structure, or the tetragonal one where the antipolar shift vanishes.", "barrier_meV_per_formula_unit": {"r²SCAN+rVV10": 47.3, "r²SCAN": 47.4, "PBEsol": 42.0, "LDA": 36.5, "HSE06": 43.4}, "polarisation_uC_per_cm2": {"r²SCAN+rVV10": 57.6, "r²SCAN": 55.9, "PBEsol": 57.5, "LDA": 58.5}, "steepest_slope_as_a_field_there_and_back_MV_per_cm": {"r²SCAN+rVV10": [12.0, 12.3], "r²SCAN": [12.0, 12.0], "PBEsol": [11.1, 11.5], "LDA": [10.4, 10.9]}, "reversed_state's_energy_meV_per_formula_unit": {"r²SCAN+rVV10": -4.3, "r²SCAN": -4.3, "PBEsol": -3.9, "LDA": -3.7}, "antipolar_shift_near_halfway_A": {"r²SCAN+rVV10": 0.01, "r²SCAN": 0.01, "PBEsol": 0.01, "LDA": 0.01}, "r²SCAN+rVV10": {"anions'_mean_travel_against_the_cations_A": 0.586, "effective_charge_of_an_anion_over_that_travel_e": -2.04, "images": {"charge_switched_uC_per_cm2": [0.0, 9.5, 19.5, 30.8, 40.1, 49.2, 57.6, 65.4, 74.3, 83.8, 95.8, 105.8, 115.2], "energy_meV_per_formula_unit": [0.0, 13.1, 36.9, 47.1, 42.4, 35.6, 33.2, 34.7, 39.8, 43.6, 33.2, 9.1, -4.3], "largest_force_left_eV_per_A": 0.03}}, "top": {"r²SCAN+rVV10": {"a_b_c_A": [5.167, 4.977, 5.166], "angles_deg": [89.4, 89.1, 90.0], "volume_per_cation_site_A3": 33.2, "by_element": {"La": {"coordination": 7.6, "bond_A": 2.378, "bader_charge_e": 2.14}, "Hf": {"coordination": 6.6, "bond_A": 2.121, "bader_charge_e": 2.73}, "Zr": {"coordination": 6.6, "bond_A": 2.131, "bader_charge_e": 2.69}, "Ta": {"coordination": 5.6, "bond_A": 1.993, "bader_charge_e": 3.02}, "O": {"coordination": 3.2, "bond_A": 2.124, "bader_charge_e": -1.35}}, "mean_anion_shifts_from_fluorite_A": {"tetragonal_along_a": 0.272, "polar_along_c": 0.125, "antipolar_along_c": 0.091}, "mean_stress_in_the_plane_GPa": -9.9}, "gap_eV": {"r²SCAN+rVV10": 4.25, "HSE06": 5.4}}}, "across the cation planes": {"motion": "The threefold oxygens go on through a plane of cations, by the Pbcm structure. That moves charge the opposite way to the other two routes.", "barrier_meV_per_formula_unit": {"r²SCAN+rVV10": 119.8, "r²SCAN": 128.4, "PBEsol": 121.7, "LDA": 123.1, "HSE06": 144.5}, "polarisation_uC_per_cm2": {"r²SCAN+rVV10": 67.2, "r²SCAN": 68.1, "PBEsol": 67.7, "LDA": 68.8}, "steepest_slope_as_a_field_there_and_back_MV_per_cm": {"r²SCAN+rVV10": [15.8, 14.5], "r²SCAN": [16.4, 15.0], "PBEsol": [16.4, 15.2], "LDA": [17.6, 16.7]}, "reversed_state's_energy_meV_per_formula_unit": {"r²SCAN+rVV10": -0.1, "r²SCAN": 0.0, "PBEsol": -0.2, "LDA": -0.4}, "r²SCAN+rVV10": {"anions'_mean_travel_against_the_cations_A": 0.709, "effective_charge_of_an_anion_over_that_travel_e": -1.97, "images": {"charge_switched_uC_per_cm2": [0.0, 7.6, 17.5, 30.5, 46.5, 67.2, 84.8, 101.3, 115.4, 126.5, 134.4], "energy_meV_per_formula_unit": [0.0, 8.1, 34.9, 75.8, 107.5, 119.5, 110.4, 77.7, 36.6, 8.1, -0.1], "largest_force_left_eV_per_A": 0.03}}, "top": {"r²SCAN+rVV10": {"a_b_c_A": [5.167, 4.977, 5.14], "angles_deg": [90.4, 89.8, 90.0], "volume_per_cation_site_A3": 33.05, "by_element": {"La": {"coordination": 6.8, "bond_A": 2.389, "bader_charge_e": 2.13}, "Hf": {"coordination": 6.3, "bond_A": 2.111, "bader_charge_e": 2.71}, "Zr": {"coordination": 6.1, "bond_A": 2.121, "bader_charge_e": 2.67}, "Ta": {"coordination": 5.7, "bond_A": 1.982, "bader_charge_e": 3.0}, "O": {"coordination": 3.0, "bond_A": 2.101, "bader_charge_e": -1.34}}, "mean_anion_shifts_from_fluorite_A": {"tetragonal_along_a": 0.37, "polar_along_c": 0.64, "antipolar_along_c": 0.642}, "mean_stress_in_the_plane_GPa": -5.8}, "gap_eV": {"r²SCAN+rVV10": 4.03, "HSE06": 5.11}}}}, "easiest_uniform_route": {"r²SCAN+rVV10": "by the tetragonal structure", "r²SCAN": "by the tetragonal structure", "PBEsol": "by the tetragonal structure", "LDA": "by the tetragonal structure", "HSE06": "by the tetragonal structure"}, "lowest_free_path_found": {"search": "PET-MAD relaxed 14 paths, towards 3 reversed states. The one that was kept, by its r²SCAN+rVV10 top, began as the route by the tetragonal structure, taken as a moving front. It has 2 high summits in PET-MAD, of which r²SCAN+rVV10 refined 1.", "barrier_meV_per_formula_unit": {"r²SCAN+rVV10": 29.5, "r²SCAN": 31.1, "PBEsol": 25.7, "LDA": 15.1, "HSE06": 29.0}, "r²SCAN+rVV10": {"barrier_eV_per_cell": 0.94, "barrier_over_the_lowest_uniform_one": 0.71, "rows_of_oxygen_at_the_top": {"under a fifth of the way": 0, "on their way": 7, "over four fifths of the way": 1}}, "top": {"r²SCAN+rVV10": {"a_b_c_A": [5.167, 4.977, 5.174], "angles_deg": [92.0, 89.8, 90.0], "volume_per_cation_site_A3": 33.24, "by_element": {"La": {"coordination": 7.7, "bond_A": 2.393, "bader_charge_e": 2.15}, "Hf": {"coordination": 6.5, "bond_A": 2.113, "bader_charge_e": 2.73}, "Zr": {"coordination": 6.8, "bond_A": 2.146, "bader_charge_e": 2.69}, "Ta": {"coordination": 5.9, "bond_A": 2.006, "bader_charge_e": 3.03}, "O": {"coordination": 3.3, "bond_A": 2.128, "bader_charge_e": -1.35}}, "mean_anion_shifts_from_fluorite_A": {"tetragonal_along_a": 0.265, "polar_along_c": -0.113, "antipolar_along_c": -0.082}, "mean_stress_in_the_plane_GPa": -8.7}, "gap_eV": {"r²SCAN+rVV10": 4.28, "HSE06": 5.42}}}, "changes": {"from": "Hf0.5Zr0.5O2 with La on 6.25% of the cation sites and Ta on 6.25% of the cation sites, as a (001) film at 0% biaxial strain", "the barrier to uniform reversal by the tetragonal structure, in meV per formula unit": {"r²SCAN": -0.2, "LDA": -7.0, "methods_agree_on_the_sign": "too close to tell", "note": "In the other case the band may not take the lowest way."}, "the barrier to uniform reversal with the layers changing roles, in meV per formula unit": {"PBEsol": 1.2, "LDA": -2.0, "HSE06": 1.9, "methods_agree_on_the_sign": "too close to tell among these, but there is no value in r²SCAN", "note": "The other case's record lists a doubt on this."}, "the barrier to uniform reversal across the cation planes, in meV per formula unit": {"r²SCAN+rVV10": -19.9, "r²SCAN": -24.2, "PBEsol": -20.6, "LDA": -15.9, "HSE06": -26.1, "methods_agree_on_the_sign": "yes"}, "the barrier on the lowest free path found, in meV per formula unit": {"r²SCAN+rVV10": -1.9, "r²SCAN": 1.6, "PBEsol": -4.7, "LDA": -10.5, "HSE06": -3.2, "methods_agree_on_the_sign": "too close to tell", "note": "The two paths differ in kind, as only one has its rows in step at its top."}, "the polarisation that reverses by the tetragonal structure, in μC/cm²": {"r²SCAN+rVV10": 6.0, "r²SCAN": 6.7, "PBEsol": 5.5, "LDA": 4.2, "methods_agree_on_the_sign": "yes"}, "the polarisation that reverses across the cation planes, in μC/cm²": {"r²SCAN+rVV10": -1.2, "r²SCAN": -1.9, "PBEsol": -0.7, "LDA": 0.5, "methods_agree_on_the_sign": "no"}}, "r²SCAN+rVV10_structure_at_the_top_by_the_tetragonal_structure": {"cell_A": [[10.333, 0.0, 0.0], [0.0, 9.954, 0.0], [0.105, 0.192, 10.345]], "fractional_positions": {"La": "0.0055 0.0025 0.0167; 0.5063 0.4975 0.5129", "Hf": "0.0062 0.0044 0.5121; 0.9923 0.2455 0.7570; 0.0083 0.5049 0.5142; 0.9941 0.7461 0.2643; 0.2579 0.2462 0.5087; 0.2561 0.7507 0.5053; 0.4960 0.2470 0.2593; 0.4929 0.2417 0.7609; 0.5079 0.5055 0.0072; 0.4932 0.7436 0.2526; 0.7472 0.0025 0.7636; 0.7573 0.2511 0.0100; 0.7621 0.2459 0.5154; 0.7591 0.7541 0.0133", "Zr": "0.9911 0.2484 0.2671; 0.0017 0.5015 0.0146; 0.9931 0.7494 0.7602; 0.2493 0.0047 0.2605; 0.2442 0.0065 0.7544; 0.2622 0.2431 0.0044; 0.2390 0.5049 0.7621; 0.2613 0.7466 0.0093; 0.5090 0.0031 0.0138; 0.5039 0.9996 0.5116; 0.7405 0.0087 0.2634; 0.7434 0.5085 0.2564; 0.7504 0.5034 0.7645; 0.7624 0.7463 0.5082", "Ta": "0.2420 0.4994 0.2575; 0.4918 0.7455 0.7583", "O": "0.1475 0.1432 0.1465; 0.1075 0.1408 0.3916; 0.1409 0.1318 0.6321; 0.1230 0.1496 0.8761; 0.0843 0.4023 0.1783; 0.1658 0.4019 0.4106; 0.0942 0.3883 0.6602; 0.1658 0.3999 0.9236; 0.1530 0.6257 0.1392; 0.1058 0.6388 0.3887; 0.1448 0.6323 0.6323; 0.1017 0.6343 0.8875; 0.1135 0.8736 0.1723; 0.1644 0.8998 0.4174; 0.0906 0.8890 0.6571; 0.1676 0.8802 0.8957; 0.3940 0.1250 0.1420; 0.3551 0.1054 0.3989; 0.3925 0.1225 0.6392; 0.3621 0.1041 0.8925; 0.3296 0.3729 0.1529; 0.3948 0.3514 0.3887; 0.3418 0.3655 0.6554; 0.4172 0.3543 0.9090; 0.3945 0.6173 0.1346; 0.3442 0.6192 0.3714; 0.3872 0.6341 0.6497; 0.3571 0.6115 0.8887; 0.3550 0.8738 0.1383; 0.4141 0.8544 0.3989; 0.3449 0.8713 0.6430; 0.4195 0.8528 0.8955; 0.6396 0.1337 0.1304; 0.6021 0.1298 0.3802; 0.6439 0.1240 0.6308; 0.6087 0.1411 0.8853; 0.5839 0.3935 0.1603; 0.6687 0.3754 0.3958; 0.6076 0.3777 0.6778; 0.6671 0.4055 0.9236; 0.6422 0.6320 0.1269; 0.6189 0.6461 0.3728; 0.6458 0.6421 0.6475; 0.5995 0.6463 0.8832; 0.5984 0.8876 0.1627; 0.6644 0.8968 0.4217; 0.5837 0.8875 0.6744; 0.6614 0.9008 0.9190; 0.8788 0.1316 0.1545; 0.8556 0.1106 0.3997; 0.8949 0.1166 0.6426; 0.8516 0.1283 0.8829; 0.8432 0.3760 0.1433; 0.9180 0.3563 0.4141; 0.8473 0.3661 0.6508; 0.9144 0.3652 0.8987; 0.8961 0.6249 0.1439; 0.8599 0.6068 0.3955; 0.8962 0.6171 0.6444; 0.8516 0.6145 0.9010; 0.8459 0.8667 0.1567; 0.9158 0.8579 0.4062; 0.8385 0.8681 0.6469; 0.8927 0.8614 0.8864"}}, "run_times": ["tighter r²SCAN+rVV10 relaxations of the phases in our DFT code, 6 runs (96 atoms): 62 to 211 s each on 8 vCPUs (AMD EPYC 9755, Intel Xeon).", "one route's r²SCAN+rVV10 relaxations and elastic bands in our DFT code, with starts and steps from PET-MAD, 3 runs (96 atoms): 797 to 1,157 s each on 8 vCPUs (AMD EPYC 9755).", "a search for paths with PET-MAD, and its r²SCAN+rVV10 saddles in our DFT code, 2 runs (96 atoms): 1,476 to 2,294 s each on 16 vCPUs (AMD EPYC 9755).", "r²SCAN+rVV10 single points in our DFT code, with a search for lower electronic states and Bader charges (96 atoms): 2,095 s on 8 vCPUs (AMD EPYC 9755).", "the phases, bands and saddle relaxed again in r²SCAN, in our DFT code, with steps from PET-MAD (96 atoms): 2,021 s on 8 vCPUs (AMD EPYC 9755).", "tighter r²SCAN relaxations of the phases in our DFT code (96 atoms): 300 s on 8 vCPUs (AMD EPYC 9755).", "r²SCAN single points in our DFT code, with a search for lower electronic states (96 atoms): 939 s on 8 vCPUs (AMD EPYC 9755).", "the phases, bands and saddle relaxed again in PBEsol, in our DFT code, with steps from PET-MAD (96 atoms): 1,606 s on 8 vCPUs (AMD EPYC 9755).", "tighter PBEsol relaxations of the phases in our DFT code (96 atoms): 350 s on 8 vCPUs (AMD EPYC 9755).", "PBEsol single points in our DFT code, with a search for lower electronic states (96 atoms): 200 s on 8 vCPUs (AMD EPYC 9755).", "the phases, bands and saddle relaxed again in LDA, in our DFT code, with steps from PET-MAD (96 atoms): 1,548 s on 8 vCPUs (AMD EPYC 9755).", "tighter LDA relaxations of the phases in our DFT code (96 atoms): 262 s on 8 vCPUs (AMD EPYC 9755).", "LDA single points in our DFT code, with a search for lower electronic states (96 atoms): 212 s on 8 vCPUs (AMD EPYC 9755).", "HSE06 single points in our DFT code, with a search for lower electronic states (96 atoms): 79 s on one H100.", "r²SCAN+rVV10 single points in our DFT code, with a search for lower electronic states and Berry phases (96 atoms): 2,730 s on 8 vCPUs (AMD EPYC 9755).", "r²SCAN single points in our DFT code, with a search for lower electronic states and Berry phases (96 atoms): 2,082 s on 8 vCPUs (AMD EPYC 9755).", "PBEsol single points in our DFT code, with a search for lower electronic states and Berry phases (96 atoms): 861 s on 8 vCPUs (AMD EPYC 9755).", "LDA single points in our DFT code, with a search for lower electronic states and Berry phases (96 atoms): 595 s on 8 vCPUs (AMD EPYC 9755)."]}